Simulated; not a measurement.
{"property": "core-level binding energies and their shifts (XPS)", "surface": "Ru(0001), with a quarter layer of O in hcp hollows (2×2)", "species": "SOCl2 (thionyl chloride), after a reaction on the surface. It is split into OS (bonded to the surface's Ru) and 2 × Cl (bonded to the surface's Ru). Within the adsorbate 2 S–Cl bonds opened.", "structure_from": "r²SCAN+rVV10 in our DFT code relaxed it, after a search with a learned potential. That search was for the whole adsorbate and met this product on the way, so other products may lie lower, and the barrier to it wasn't calculated. In that functional it lies at -5.49 eV from the clean slab and the free adsorbate.", "series": ["Core levels of the products of the adsorption of chlorinating gases on Ru(0001), with a quarter layer of O in hcp hollows (2×2), changing the gas", "Core levels of the products of the adsorption of compounds of S on Ru(0001), with a quarter layer of O in hcp hollows (2×2), changing the ligands", "Core levels of the products of the adsorption of SOCl2 on the metals, nitrides and oxides that meet in selective deposition, changing the surface", "Core levels of the products of the adsorption of SOCl2 on Ru(0001), changing how the surface is ended"], "slab": "The slab was cut from the bulk crystal, with 4 atomic layers. The lowest 2 are held at the bulk's places. Here its cell has 64 Ru, 5 O, S and 2 Cl in all, on 1.01 nm², which makes 0.99 of the added species per nm².", "definition": "A binding energy is the energy that takes one electron out of that atom's core shell, with the other electrons relaxed and the nuclei held, as in the main line of an X-ray photoelectron spectrum (XPS). It counts from the Fermi level. For a shift from a gas, the clean face's work function is added. A shift is this line less the other, so that a positive one is a higher binding energy. Its initial-state part is the change in the depth of the shell's Kohn–Sham level without a hole, and its final-state part is the rest, which is negative where the hole is better screened. Satellites, multiplets and vibrations are left out.", "method": "Plane-wave PAW DFT in VASP 6.6.1, in r²SCAN, RPBE and PBEsol, all on that one structure, with a cutoff of 450 eV, real-space projectors, Gaussian smearing of 0.15 eV, a shifted 3×3 mesh, and the Coulomb kernel cut off across the vacuum. The PAW files are Ru, O, S_GW and Cl_GW. Each energy is the difference of two self-consistent total energies, with and without the hole (ΔSCF). The hole is spherical and has no spin, and the rest of the core is frozen. The runs have no spin. The electron goes to the Fermi level. Our own classical correction, for a charge and its mirror image with the calculated dipole, takes out the repulsion of the hole's periodic images. Charges are Bader's, from critic2, and count the hole's own. They're only a rough guide to a shift, since a hole makes its atom's basin swell, and the border between two atoms of one element moves easily. So a species' gain of Bader electrons overstates what the hole draws from the slab, most of all where its atom is bonded to the surface. A bond here is a distance within about 0.4 Å of the sum of two covalent radii.", "scale": "The calculation gives only differences, so each functional is made to match one measured line of each element, which no shift depends on: Cl 2p3/2 at 207.39 eV in HCl gas (as given by Beach, 1985); S 2p3/2 at 170.2 eV in H2S gas (as given by Jolly, 1980); O 1s at 539.9 eV in H2O gas (as given by Ozaki et al., 2016); Ru 3d5/2 at 280 eV from the Fermi level in ruthenium (as given by the X-Ray Data Booklet).", "known_errors": "Our lab check was on faces of metals, clean and with atoms or small molecules. r²SCAN missed 19 measured shifts of the substrate's own top atoms by 0.07 eV on average, or 20% of their mean size (RPBE by 0.06 eV and PBEsol by 0.06 eV), and by 0.1 at most, and had the right sign in 15 of the 15 of 0.2 eV or more. It missed 34 binding energies by 0.20 eV on average, or 0.05% (RPBE by 0.26 eV and PBEsol by 0.27 eV), and by 0.7 at most. In a change of those from one species or surface to another it missed by 0.29 eV, or 23% of the changes' mean size. That met our own marks. On the molecules by which we chose the PAW files, r²SCAN's shifts differed on average from those of all-electron PySCF, whose whole core relaxes, by 0.09 eV for Cl (3%; 7 molecules; 0.03 eV in the final-state part alone), 0.29 eV for S (6%; 6 molecules; 0.05 eV in the final-state part alone), 0.03 eV for O (2%; 8 molecules; 0.05 eV in the final-state part alone) and 0.34 eV for Ru (5%; 3 molecules; 0.07 eV in the final-state part alone). In tests on Al, Cu or Ru, a line moved by 0.02 eV on average and 0.07 at most with the holes twice as far apart, at the same coverage (6 holes, in PBEsol); by 0.01 eV on average and 0.02 at most with a finer k-mesh (6 holes, in PBEsol); by 0.04 eV on average and 0.14 at most with a cutoff of 600 eV and exact projectors (6 holes, in r²SCAN). At the top of a tall species the holes' distance moved one by 0.11 eV. No thicker slab of a metal was tested. No shift of a surface species from a free molecule was checked against measurements, and such a one also has the error of the face's vacuum level. The lines are for this coverage, and include the field of the species in the other cells. In three PBEsol tests outside metals, a quarter of the coverage moved a line by 0.14 to 0.37 eV, or 14 to 27% of the species' change to the vacuum level. A line also depends on its structure: bonds 0.02 Å shorter moved one molecule's Hf 4f by 0.22 eV.", "substrate": {"about": "Its own lines are of a hole in a supercell of 96 atoms of the bulk crystal, at the slab's calculated lattice. The scales' crystals have lattices of their own, so even a pure metal's line can differ a little from the one that sets its scale.", "binding_energy_eV": {"Ru 3d5/2": {"r²SCAN": 279.99, "RPBE": 280.0, "PBEsol": 279.99}}, "clean_face's_work_function_eV": {"r²SCAN": 5.21, "RPBE": 5.02, "PBEsol": 5.3}, "work_function_with_the_species_in_r²SCAN_eV": 5.7}, "lines": [{"line": "Cl 2p3/2", "atom": "Cl1", "which_is": "Cl, bonded to 3 Ru of the surface", "atoms_like_it_with_itself": 1, "bond_lengths_ang": {"surface Ru": [2.45, 2.5, 2.51]}, "height_over_the_clean_face's_outermost_heavy_atom_ang": 0.8, "binding_energy_eV": {"r²SCAN": 198.4, "RPBE": 198.5, "PBEsol": 198.57}, "shifts": [{"from": "free SOCl2's Cl bonded to S", "eV": {"r²SCAN": -2.82, "RPBE": -2.8, "PBEsol": -2.55}, "initial-state_part_in_r²SCAN_eV": 0.21, "final-state_part_in_r²SCAN_eV": -3.03}], "in_r²SCAN": {"bader_charge_without_and_with_the_hole_e": [-0.4, 0.01], "species'_gain_of_bader_electrons_with_the_hole": 0.64, "correction_for_the_hole's_images_already_included_eV": -0.01}}, {"line": "S 2p3/2", "atom": "S2", "which_is": "S in OS, bonded to O, and to 2 Ru of the surface", "atoms_like_it_with_itself": 1, "bond_lengths_ang": {"O": [1.59], "surface Ru": [2.29, 2.3]}, "height_over_the_clean_face's_outermost_heavy_atom_ang": 0.8, "binding_energy_eV": {"r²SCAN": 162.86, "RPBE": 162.94, "PBEsol": 163.02}, "shifts": [{"from": "free SOCl2's S bonded to O and 2 Cl", "eV": {"r²SCAN": -6.32, "RPBE": -6.13, "PBEsol": -5.84}, "initial-state_part_in_r²SCAN_eV": -2.57, "final-state_part_in_r²SCAN_eV": -3.75}], "in_r²SCAN": {"bader_charge_without_and_with_the_hole_e": [0.63, 0.34], "species'_gain_of_bader_electrons_with_the_hole": 1.01, "correction_for_the_hole's_images_already_included_eV": 0.0}}, {"line": "O 1s", "atom": "O3", "which_is": "O in OS, bonded to S, and to Ru of the surface", "atoms_like_it_with_itself": 1, "bond_lengths_ang": {"S": [1.59], "surface Ru": [2.08]}, "height_over_the_clean_face's_outermost_heavy_atom_ang": 0.8, "binding_energy_eV": {"r²SCAN": 529.9, "RPBE": 529.98, "PBEsol": 530.15}, "shifts": [{"from": "free SOCl2's O bonded to S", "eV": {"r²SCAN": -4.03, "RPBE": -4.02, "PBEsol": -3.75}, "initial-state_part_in_r²SCAN_eV": -0.48, "final-state_part_in_r²SCAN_eV": -3.55}], "in_r²SCAN": {"bader_charge_without_and_with_the_hole_e": [-1.06, -0.72], "species'_gain_of_bader_electrons_with_the_hole": 0.84, "correction_for_the_hole's_images_already_included_eV": 0.0}}, {"line": "Cl 2p3/2", "atom": "Cl4", "which_is": "Cl, bonded to Ru of the surface", "atoms_like_it_with_itself": 1, "bond_lengths_ang": {"surface Ru": [2.3]}, "height_over_the_clean_face's_outermost_heavy_atom_ang": 1.1, "binding_energy_eV": {"r²SCAN": 196.98, "RPBE": 197.11, "PBEsol": 197.15}, "shifts": [{"from": "free SOCl2's Cl bonded to S", "eV": {"r²SCAN": -4.23, "RPBE": -4.2, "PBEsol": -3.97}, "initial-state_part_in_r²SCAN_eV": -1.36, "final-state_part_in_r²SCAN_eV": -2.87}], "in_r²SCAN": {"bader_charge_without_and_with_the_hole_e": [-0.46, 0.03], "species'_gain_of_bader_electrons_with_the_hole": 0.6, "correction_for_the_hole's_images_already_included_eV": -0.02}}, {"line": "Ru 3d5/2", "atom": "Ru5", "which_is": "surface Ru bonded to 9 Ru, and to O of the species", "atoms_like_it_with_itself": 1, "bond_lengths_ang": {"Ru": "2.57 to 2.72", "species O": [2.08]}, "height_over_the_clean_face's_outermost_heavy_atom_ang": -1.2, "binding_energy_eV": {"r²SCAN": 279.77, "RPBE": 279.79, "PBEsol": 279.81}, "shifts": [{"from": "the substrate's own line", "eV": {"r²SCAN": -0.23, "RPBE": -0.2, "PBEsol": -0.18}, "initial-state_part_in_r²SCAN_eV": -0.17, "final-state_part_in_r²SCAN_eV": -0.06}], "in_r²SCAN": {"bader_charge_without_and_with_the_hole_e": [0.25, -0.07], "correction_for_the_hole's_images_already_included_eV": 0.0}}, {"line": "Ru 3d5/2", "atom": "Ru6", "which_is": "surface Ru bonded to O and 9 Ru, and to S of the species", "atoms_like_it_with_itself": 2, "bond_lengths_ang": {"O": [2.04], "Ru": "2.60 to 2.85", "species S": [2.29]}, "height_over_the_clean_face's_outermost_heavy_atom_ang": -1.1, "binding_energy_eV": {"r²SCAN": 280.09, "RPBE": 280.08, "PBEsol": 280.08}, "shifts": [{"from": "the substrate's own line", "eV": {"r²SCAN": 0.1, "RPBE": 0.09, "PBEsol": 0.08}, "initial-state_part_in_r²SCAN_eV": 0.08, "final-state_part_in_r²SCAN_eV": 0.02}], "in_r²SCAN": {"bader_charge_without_and_with_the_hole_e": [0.3, -0.03], "correction_for_the_hole's_images_already_included_eV": 0.0}}, {"line": "Ru 3d5/2", "atom": "Ru7", "which_is": "surface Ru bonded to O and 9 Ru, and to Cl of the species", "atoms_like_it_with_itself": 2, "bond_lengths_ang": {"O": [2.04], "Ru": "2.58 to 2.86", "species Cl": [2.5]}, "height_over_the_clean_face's_outermost_heavy_atom_ang": -1.1, "binding_energy_eV": {"r²SCAN": 280.12, "RPBE": 280.11, "PBEsol": 280.12}, "shifts": [{"from": "the substrate's own line", "eV": {"r²SCAN": 0.13, "RPBE": 0.12, "PBEsol": 0.13}, "initial-state_part_in_r²SCAN_eV": 0.19, "final-state_part_in_r²SCAN_eV": -0.06}], "in_r²SCAN": {"bader_charge_without_and_with_the_hole_e": [0.34, 0.02], "range_of_the_like_atoms'_initial-state_shifts_from_this_one_eV": [0.0, 0.08], "correction_for_the_hole's_images_already_included_eV": 0.0}}, {"line": "Ru 3d5/2", "atom": "Ru8", "which_is": "surface Ru bonded to 9 Ru, and to Cl of the species", "atoms_like_it_with_itself": 2, "bond_lengths_ang": {"Ru": "2.57 to 2.71", "species Cl": [2.45]}, "height_over_the_clean_face's_outermost_heavy_atom_ang": -1.2, "binding_energy_eV": {"r²SCAN": 279.62, "RPBE": 279.65, "PBEsol": 279.67}, "shifts": [{"from": "the substrate's own line", "eV": {"r²SCAN": -0.38, "RPBE": -0.35, "PBEsol": -0.32}, "initial-state_part_in_r²SCAN_eV": -0.3, "final-state_part_in_r²SCAN_eV": -0.08}], "in_r²SCAN": {"bader_charge_without_and_with_the_hole_e": [0.12, -0.18], "range_of_the_like_atoms'_initial-state_shifts_from_this_one_eV": [0.0, 0.15], "correction_for_the_hole's_images_already_included_eV": 0.0}}], "agreement_of_the_functionals": {"shifts_whose_sign_they_agree_on": 7, "shifts_whose_sign_they_disagree_on": 0, "other_shifts_within_0.1_eV_of_zero_in_one_or_more": 1, "their_mean_span": "0.18 eV, or 8% of the shifts' mean size"}, "clean_face's_top_atoms'_binding_energies_in_r²SCAN_eV": ["O bonded to 3 Ru, 0.0 Å deep: 530.12", "Ru bonded to O and 9 Ru, 1.1 Å deep: 280.10", "Ru bonded to 9 Ru, 1.2 Å deep: 279.49", "Ru bonded to 12 Ru, 3.2 Å deep: 280.20"], "structure": {"about": "In Å, with z along the outward normal. The atoms with lines are numbered, and the rest of the species and the slab's nearest atoms follow.", "cell_ang": [[10.788, 0.0, 0.0], [-5.394, 9.343, 0.0], [0.0, 0.0, 19.0]], "atoms": ["Cl1 0.00 0.00 0.00", "S2 -5.13 4.96 -0.03", "O3 -6.51 4.17 0.03", "Cl4 -1.36 3.97 0.28", "Ru5 -6.88 3.96 -2.00", "Ru6 -4.17 4.02 -1.89", "Ru7 -0.20 1.59 -1.92", "Ru8 1.20 -0.70 -2.01", "O 1.31 2.48 -0.87", "O -4.18 2.28 -0.81", "Ru -5.47 6.26 -1.89", "Ru -1.48 3.96 -2.01", "Ru -1.50 -0.63 -1.91", "Ru -6.87 2.39 -4.04", "Ru 1.21 -2.29 -4.04", "Ru -0.16 0.08 -4.05", "Ru 2.59 0.08 -4.04", "Ru -8.24 4.75 -4.04", "Ru -5.50 4.75 -4.04", "Ru -2.77 1.58 -1.99", "Ru -1.47 2.39 -4.05", "Ru -2.88 6.28 -1.98", "Ru -2.86 4.75 -4.05", "Ru -8.12 1.58 -1.97", "Ru -9.57 4.08 -1.98", "Ru 3.90 -0.62 -1.96", "Ru 1.21 2.40 -4.09", "Ru -8.34 6.25 -1.98", "Ru -5.61 1.56 -1.96", "Ru -4.17 2.39 -4.10", "O -7.02 7.05 -0.83", "O 3.92 -2.24 -0.82"]}, "run_times": ["the ground state of a slab in VASP, in PBEsol and then RPBE and then r²SCAN (72 atoms): 1,352 s on 16 vCPUs (Intel Xeon).", "a core hole of a slab in VASP, in PBEsol and then RPBE and then r²SCAN, 8 runs (72 atoms): 1,055 to 2,294 s each on 16 vCPUs (AMD EPYC, Intel Xeon)."]}